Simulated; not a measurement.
{"formula": "BaTiO3", "space_group": "P2_1/m", "property": "Seebeck coefficient against doping and temperature", "of": {"carriers": "electrons"}, "method": {"name": "Boltzmann equation at a constant relaxation time, on r²SCAN's bands with spin–orbit coupling", "program": "The DFT code and BoltzTraP2 26.3.1", "known_error": "In our only tests with gaps over 1 eV in r²SCAN, on three oxides and TiCoSb, whose gaps reach 2.2 eV, it fell short of all 14 measured coefficients, typically by a third."}, "notes": ["BoltzTraP2 interpolated the bands from 187 k-points that symmetry leaves distinct, and misses further points near the edges by about 1 meV.", "Each mass is that of one parabolic band with as many electrons and the same conductivity or Seebeck coefficient.", "The values without an axis are for grains of all orientations side by side. In so low a symmetry the axes are the conductivity's principal ones, which are found anew at each doping and temperature.", "While one sign of carrier conducts, the coefficient depends on how the relaxation time changes with energy, and not on its length. The second set of values has scattering in proportion to the density of states, which in doped crystals missed measurements by more, nearly always falling short, and sometimes had the wrong sign.", "The highest power factor is sought among the dopings of 10¹⁷ to 10²¹ per cm³ that give the coefficient the carriers' own sign, and leave the Fermi level within 0.5 eV of the gap.", "Doping only moves the Fermi level in the static crystal's bands, which is crude at 10²¹ per cm³. Phonon drag and polarons are left out, and whether the crystal can be so doped or so heated isn't calculated.", "The remaining notes are on the crystal's structure and ground state.", "The crystal lies 74 meV per atom above another structure of this formula, a measured one (COD 9016624) in space group R3m.", "In a wide-gap oxide of Ti, V, Nb, Ta, Mo or W, the gap in r²SCAN is typically 0 to 15% below the measured edge of absorption, by our tests."], "structure": {"cell": {"a": 5.666, "b": 5.338, "c": 6.727, "beta": 109.06}, "sites": [["Ba", "2e", 0.0494, 0.25, 0.252], ["Ti", "2e", 0.4199, 0.25, 0.9082], ["O", "2e", 0.183, 0.25, 0.6616], ["O", "4f", 0.3151, 0.5022, 0.0636]], "relaxed_in": "r²SCAN", "starting_structure": "a calculated one from the Alexandria database"}, "values": {"net_doping_per_cm3": [1e+18, 1e+19, 1e+20, 1e+21], "seebeck_coefficient_microvolt_per_K": {"300 K": [-678, -479, -284, -108], "600 K": [-748, -550, -352, -157], "900 K": [-781, -583, -384, -187]}, "seebeck_coefficient_with_scattering_by_density_of_states_microvolt_per_K": {"300 K": [-616, -418, -226, -84], "600 K": [-720, -522, -326, -147], "900 K": [-768, -570, -372, -181]}, "seebeck_coefficient_by_axis_microvolt_per_K": {"best conducting": {"300 K": [-696, -498, -303, -124], "600 K": [-762, -563, -365, -167], "900 K": [-788, -589, -391, -190]}, "second": {"300 K": [-630, -432, -234, -40], "600 K": [-689, -491, -292, -94], "900 K": [-738, -540, -342, -154]}, "third": {"300 K": [-642, -444, -246, -52], "600 K": [-701, -502, -304, -108], "900 K": [-759, -561, -363, -177]}}, "conductivity_over_relaxation_time_1e18_per_ohm_m_s": {"300 K": [0.0093, 0.092, 0.9, 7.3], "600 K": [0.0069, 0.069, 0.68, 6.1], "900 K": [0.0057, 0.057, 0.56, 5.2]}, "conductivity_over_relaxation_time_by_axis_1e18_per_ohm_m_s": {"best conducting": {"300 K": [0.019, 0.19, 1.9, 18], "600 K": [0.017, 0.17, 1.6, 15], "900 K": [0.014, 0.14, 1.4, 13]}, "second": {"300 K": [0.0057, 0.056, 0.53, 2.7], "600 K": [0.0027, 0.027, 0.26, 1.7], "900 K": [0.0017, 0.017, 0.17, 1.3]}, "third": {"300 K": [0.0027, 0.027, 0.26, 1.5], "600 K": [0.0014, 0.014, 0.14, 0.97], "900 K": [0.00098, 0.0098, 0.096, 0.78]}}, "fermi_level_above_the_conduction_band_bottom_eV": {"300 K": [-0.14, -0.08, -0.02, 0.06], "600 K": [-0.34, -0.22, -0.1, 0.04], "900 K": [-0.56, -0.38, -0.2, 0.0]}, "conductivity_mass_in_electron_masses": {"300 K": [3.0, 3.0, 3.1, 3.8], "600 K": [4.1, 4.1, 4.1, 4.7], "900 K": [5.0, 5.0, 5.0, 5.5]}, "seebeck_mass_in_electron_masses": {"300 K": [4.2, 4.2, 4.2, 4.0], "600 K": [3.6, 3.6, 3.6, 3.3], "900 K": [3.1, 3.1, 3.1, 2.8]}, "highest_power_factor_over_relaxation_time_1e10_W_per_m_K2_s": {"300 K": 10, "600 K": 15, "900 K": 18}, "doping_at_that_power_factor_per_cm3": {"300 K": 4e+20, "600 K": 7e+20, "900 K": 1e+21}, "seebeck_coefficient_at_that_power_factor_microvolt_per_K": {"300 K": -166, "600 K": -186, "900 K": -190}, "gap_of_these_bands_eV": 4.2}, "ground_state": {"method": "r²SCAN", "program": "dft", "energy_above_hull_meV_per_atom": 74, "magnetic_order": "none"}, "notes_on_the_results": {"notes": ["The bands have a gap of 4.20 eV, against a gap of 4.20 eV without spin–orbit coupling.", "Within 0.3 eV of their bottom, the conduction bands have minima at the zone-boundary point k = (0.5, 0, 0) (one valley), at Γ (one valley) and at Γ (one valley, 0.24 eV higher). Here k is in the reciprocal axes of the conventional cell. Valleys with a barrier of under 15 meV between them count as one."]}, "run_times": {"this_property": ["r²SCAN+SOC single point with band energies, 2 runs (10 atoms, 60 k-points): 16 s (bands at 148 k-points) and 23 s (bands at 63 k-points) on 16 vCPUs.", "BoltzTraP2, band interpolation and Boltzmann transport (10 atoms, 11 bands, 187 irreducible k-points): 5 s on 4 vCPUs (AMD EPYC).", "BoltzTraP2, band interpolation and search for valleys (10 atoms, 11 bands, 187 irreducible k-points): 2 s on 4 vCPUs (AMD EPYC).", "Together these used 11 vCPU-minutes."]}}